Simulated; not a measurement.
{"formula": "C10H6Ag2N10O6", "space_group": "C2/c", "property": "relaxed structure and formation energy", "method": {"name": "r²SCAN+rVV10", "program": "dft", "known_error": "On molecular and organic crystals with hydrogen in our tests, none with a Hubbard U, it put 14 formation energies 0.1 eV per atom below their measured enthalpies, and made volumes 5% too small, on average. Its competing phases and elements may have used any of our builds. Put on one zero, their energies agreed within 0.13 meV per atom in nine of ten, but about one magnetic run in fifty ended in another state."}, "notes": ["The hull is built from a list of measured and predicted phases of these elements, in the same method. Most of those were relaxed by a learned potential and then loosely by DFT, which in a few left the potential's cell as it was.", "In our tests the cohesive energies of 22 transition metals missed by 0.4 eV per atom on average, and a compound carries its elements' errors in proportion.", "An organic compound can lie far above the hull and still keep, since its bonds change only over high barriers.", "The groups are judged by their atoms' distances, and leave out bonds to metals.", "A label such as C1 counts that element's sites, in the structure's order.", "The formation energy is relative to fcc Ag, graphite, O₂ molecules, N₂ molecules and H₂ molecules.", "Our list of phases has no other structure of this formula, so none was compared.", "r²SCAN+rVV10 puts Cu's and Ag's filled d levels too high, so such a compound's gap is typically 0.6 to 1.1 eV too narrow, and can close."], "values": {"formation_energy_eV_per_atom": 0.037, "energy_above_hull_meV_per_atom": 545, "cohesive_energy_eV_per_atom": 4.74, "band_gap_eV": 0.83, "gap_is_direct": false, "least_direct_gap_eV": 0.87, "density_g_per_cm3": 2.59, "volume_Å3_per_atom": 10.9, "magnetic_order": "none", "covalent_groups_of_non_metals_per_formula_unit": {"C10H6N8": 1, "NO3": 2}, "dimensions_of_bonding": 3, "is_polar": false, "nearest_neighbours_Å": {"C–H": 1.08, "O–N": 1.24, "N–N": 1.3, "C–N": 1.33, "Ag–N": 2.23}, "neighbours": {"Ag": "3 N (2 at 2.23 and 1 at 2.48 Å) and 3 O (1 at 2.36, 1 at 2.59 and 1 at 2.88 Å) [1 more N at 2.99 Å]", "C1": "1 N at 1.34 Å and 2 C at 1.39 and 1.47 Å", "C2": "2 N at 1.34 Å and 1 C at 1.47 Å", "C3, C4 and C5": "1 H at 1.08 Å, 1 N at 1.33 to 1.34 Å and 1 C at 1.39 Å (N–C–C 121°)", "O1 and O2": "1 N at 1.25 to 1.27 Å and 1 Ag at 2.36 to 2.59 Å (N–O–Ag 107 to 122°)", "O3": "1 N at 1.24 Å and 1 Ag at 2.88 Å (N–O–Ag 83°)", "N1": "1 N at 1.30 Å, 1 C at 1.34 Å (N–N–C 118°) and 1 Ag at 2.48 Å", "N2": "1 N at 1.30 Å and 1 C at 1.34 Å (N–N–C 117°)", "N3 and N4": "2 C at 1.33 to 1.34 Å (118° apart) and 1 Ag at 2.23 Å", "N5": "3 O (1 at 1.24, 1 at 1.25 and 1 at 1.27 Å)", "H1, H2 and H3": "1 C at 1.08 Å"}, "shortest_distances_of_other_pairs_Å": {"Ag–C": 3.09}, "lowest_mixture_of_other_formulas": [{"formula": "C3H3O3N3", "space_group": "C2/c", "share_of_atoms": 0.706, "formation_energy_eV_per_atom": -0.711, "structure_is_from": "the Materials Project"}, {"formula": "N2", "space_group": "P4_2/mnm", "share_of_atoms": 0.118, "formation_energy_eV_per_atom": -0.047, "structure_is_from": "the Materials Project"}, {"formula": "C", "share_of_atoms": 0.118}, {"formula": "Ag", "share_of_atoms": 0.059}], "energy_above_that_mixture_meV_per_atom": 545}, "structure": {"cell": {"a": 11.023, "b": 9.008, "c": 15.38, "beta": 103.96}, "sites": [["Ag", "8f", 0.2267, 0.1465, 0.3695], ["C", "8f", 0.0005, 0.2782, 0.0725], ["C", "8f", 0.0014, 0.1287, 0.0347], ["C", "8f", 0.0032, 0.4442, 0.8653], ["C", "8f", 0.1019, 0.3734, 0.0789], ["C", "8f", 0.1033, 0.4602, 0.3705], ["O", "8f", 0.1235, 0.1412, 0.6492], ["O", "8f", 0.1452, 0.0687, 0.2199], ["O", "8f", 0.14, 0.1379, 0.7931], ["N", "8f", 0.0944, 0.0383, 0.4631], ["N", "8f", 0.0964, 0.0935, 0.9983], ["N", "8f", 0.0991, 0.4883, 0.6093], ["N", "8f", 0.1018, 0.3219, 0.4015], ["N", "8f", 0.1355, 0.072, 0.7215], ["H", "8f", 0.0047, 0.3309, 0.8416], ["H", "8f", 0.1853, 0.3379, 0.0594], ["H", "8f", 0.187, 0.4964, 0.3512]], "relaxed_in": "r²SCAN+rVV10", "before_relaxation": {"source": "a measured one from the Crystallography Open Database", "space_group": "C2/c", "cell": {"a": 11.289, "b": 9.072, "c": 15.302, "beta": 102.37}, "sites": [["Ag", "8f", 0.2311, 0.1401, 0.3694], ["C", "8f", 0, 0.2752, 0.0744], ["C", "8f", 0.0008, 0.1257, 0.0356], ["C", "8f", 0.005, 0.4491, 0.8656], ["C", "8f", 0.0993, 0.3682, 0.0805], ["C", "8f", 0.1021, 0.4568, 0.3697], ["O", "8f", 0.1225, 0.1454, 0.6477], ["O", "8f", 0.1451, 0.0592, 0.2199], ["O", "8f", 0.1452, 0.1456, 0.7915], ["N", "8f", 0.0927, 0.0381, 0.4615], ["N", "8f", 0.0945, 0.0933, 0.9984], ["N", "8f", 0.0967, 0.4939, 0.6106], ["N", "8f", 0.1002, 0.3186, 0.3994], ["N", "8f", 0.1371, 0.0772, 0.7207], ["H", "8f", 0.0104, 0.3507, 0.8454], ["H", "8f", 0.1701, 0.3331, 0.0631], ["H", "8f", 0.1722, 0.4912, 0.351]]}}, "measured": ["Measured at 150 K: a = 11.289 Å, b = 9.072 Å, c = 15.302 Å and β = 102.37° (Oxtoby et al., Dalton Transactions, 2003; COD 7013626). The relaxed volume is 3.2% smaller. In the measured cell, the relaxed fractional coordinates put every atom but H within 0.10 Å of its measured place, and every H within 0.20 Å. A measured place of H is often rough, above all where it was found with X-rays, which hardly see H and put it too near the atom that it is bonded to."], "notes_on_the_results": {"notes": ["DFT reaches this structure both by itself and after a learned potential has taken the relaxation's first steps. No distortion of lower symmetry was looked for, except any that an order of spins or orbitals brings, so the crystal may be unstable against one.", "Through its 3 O, Ag shares an edge with 1 N, and a corner with 1 N. Through its 3 O, N5 shares an edge with 1 Ag, and a corner with 1 Ag. That count leaves out C.", "No moments survive from a start with parallel spins.", "The band gap is indirect, from Γ to the zone-boundary point k = (0.5, 0.5, −0.5). The least direct gap lies at the zone-boundary point k = (0.5, 0.5, 0). Here k is in the reciprocal axes of the conventional cell."]}, "run_times": {"relaxation_and_ground_state": ["The learned potential PET-MAD, first guess at the structure, which DFT may not use (68 atoms): 37 s on 4 vCPUs (AMD EPYC).", "r²SCAN+rVV10 single point, 4 runs (68 atoms): from 17 s (16 k-points, spin-polarised) to 26 s (64 k-points) on 16 vCPUs (AMD EPYC), summing to 84 s.", "r²SCAN+rVV10 relaxation, 5 runs (68 atoms): from 29 s (16 k-points, 8 steps) to 55 s (30 k-points, 12 steps) on 16 vCPUs (AMD EPYC), summing to 3.5 min.", "r²SCAN+rVV10 single point with band energies, 2 runs (68 atoms, 36 k-points): 22 s (bands at 21 k-points) and 46 s (bands at 75 k-points) on 16 vCPUs (AMD EPYC).", "Together these used 98 vCPU-minutes."]}}